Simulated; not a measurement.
{"formula": "WOTe7Br5", "space_group": "Pcca", "property": "magnetic ground state among collinear orders", "method": {"name": "r²SCAN+rVV10", "program": "dft", "known_error": "On insulators without a U in our tests, it told rightly whether a magnet has a net moment or is an antiferromagnet in 124 of 135, missed measured ordered moments by 0.4 μB on average, and gave an order to 9 of 22 that really have none. Its competing phases and elements may have used any of our builds. Put on one zero, their energies agreed within 0.13 meV per atom in nine of ten, but about one magnetic run in fifty ended in another state."}, "notes": ["The moments are spins alone, and a site's is that within a sphere whose radius is about 0.4 of its atom's shortest bond.", "The values with spin–orbit coupling rest on a further run, with no atom moved and the spins started along c. All the others leave it out."], "caution": "Some of these results are doubtful; see the notes after them.", "values": {"magnetic_order": "antiferromagnetic", "kind_of_order_is_decided_in_this_method": true, "net_moment_μB_per_formula_unit": 0.0, "site_moments_μB": {"W": [0.3, -0.3], "O": [0.04, -0.04]}, "with_spin_orbit": {"sizes_of_spin_moments_μB": {"W": 0.29}}, "without_it_on_the_same_k_points": {"sizes_of_spin_moments_μB": {"W": 0.3}}, "list_of_orders": [{"order": "the ground state's order (spins opposed in none of the W–W pairs at 3.85 Å, all at 8.52 Å and none at 13.41 Å)", "energy_meV_per_magnetic_atom": -3.0}, {"order": "spins opposed in none of the W–W pairs at 3.85 Å, none at 8.52 Å and all at 13.41 Å", "energy_meV_per_magnetic_atom": -2.6}, {"order": "spins opposed in half of the W–W pairs at 3.85 Å, all at 8.52 Å and none at 13.41 Å", "energy_meV_per_magnetic_atom": -2.5}, {"order": "spins opposed in half of the W–W pairs at 3.85 Å, none at 8.52 Å and all at 13.41 Å", "energy_meV_per_magnetic_atom": -1.8}, {"order": "spins opposed in all of the W–W pairs at 3.85 Å, all at 8.52 Å and none at 13.41 Å", "energy_meV_per_magnetic_atom": -1.8}, {"order": "parallel spins", "energy_meV_per_magnetic_atom": 0}]}, "structure": {"cell": {"a": 26.805, "b": 8.517, "c": 7.707}, "sites": [["W", "4d", 0.25, 0, 0.2129], ["O", "4d", 0.25, 0, 0.4856], ["Te", "4b", 0, 0.5, 0], ["Te", "8f", 0.0673, 0.2296, 0.4546], ["Te", "8f", 0.0866, 0.293, 0.0884], ["Te", "8f", 0.1373, 0.4253, 0.6128], ["Br", "4c", 0, 0.9687, 0.25], ["Br", "8f", 0.1585, 0.0521, 0.7494], ["Br", "8f", 0.2335, 0.2889, 0.2452]], "relaxed_in": "r²SCAN+rVV10", "starting_structure": "a calculated one from the Materials Project"}, "ground_state": {"method": "r²SCAN+rVV10", "program": "dft", "energy_above_hull_meV_per_atom": 4}, "notes_on_the_results": {"notes": ["By their coarse meshes of k-points, the list's energies can be several meV off.", "Spins are parallel out to 7.71 Å, and opposed in all of the W–W pairs at 8.52 Å and in all at 9.35 Å. The spins form alternating (010) layers, 8.5 Å apart. The pairs that O bridges at over 140° are W–O–W at 3.85 Å (180°), all parallel.", "This is the lowest state found from 19 collinear starts. The list's distances and energies, per W, are from rougher runs with fewer k-points, on the structure relaxed from parallel spins. With the full k-points, and relaxed only where that promised a gain, this state lies 1.9 meV per W below parallel spins. Relaxing this order promised next to no gain, so its structure is the one to which the parallel start relaxed. The list leaves out further states, from −1.5 up.", "Where a spin is spread over several atoms, as here, the gap in r²SCAN+rVV10 was typically about half of HSE06's in our tests."]}}